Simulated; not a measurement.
{"property": "migration barrier of a dopant or an impurity", "host": "LiTaO3", "host_structure": "rhombohedral", "guest": "Ag", "defect": "interstitial Ag", "charge": 1, "unpaired_electrons": 0, "choice_of_charge": "A rough first look in r²SCAN tried the charges +2, +1 and 0. This one was taken as the lowest of those over part of the gap. It needn't be the stable one at a given Fermi level.", "definition": "The highest point of the lowest path that was found on which the guest can travel without end in at least one direction, counted from the defect's lowest form (a form is a relaxed local minimum), at a fixed charge and spin. As for diffusion in equilibrium, the path needn't pass through that form, though a guest that starts there has to get out of it first. The guest may take a host atom's site while that atom stays beside it (within 3.3 Å for the lowest form, unless the path has a lower one, and about 4.7 Å on the way, or 0.3 Å more in the larger cell). It leaves out the energy to form the defect, and any trapping at others.", "method": "Plane-wave PAW DFT in our DFT code, on the host's r²SCAN lattice, with the supercell fixed and all atoms free. Forms were relaxed from many starts and joined by climbing-image elastic bands, in r²SCAN at 420 eV, in 80 sites with one mean-value k-point. The search then went on from its low forms and hops in 250 sites with the Γ point. In all it took 93 relaxations and 74 bands in r²SCAN. r²SCAN's barrier is from single points on the deciding structures, at 520 eV with one mean-value k-point. HSE06's adds to each of those the change from r²SCAN to HSE06 in the 80-site cell, where both relaxed the forms and the bands. HSE06 had no search of its own. The barrier has no spin polarisation. Single points at 420 eV, with the searches' k-points, then tested the lowest form and the highest saddle against r²SCAN's triplet and, if that lay under 2.5 eV above, against a start with opposite spins. Warnings about magnetism can come from those. A charged cell has a uniform background, and no correction, which would nearly cancel in a barrier. There is no zero-point, thermal, spin–orbit or added dispersion term.", "known_errors": "Against measured barriers of interstitials, r²SCAN missed 13 in covalent semiconductors, mostly silicon, by 0.11 eV on average (at worst 0.75 too low); 5 of H, Li and He in TiO₂, SnO₂ and In₂O₃ by 0.42 eV on average (at worst 1.15 too low); and 10 loosely measured ones, most in nitrides, by 0.43 eV on average (at worst 1.15 too low). HSE06 did about as well. None was of a halogen or in HfO₂, ZrO₂ or Al₂O₃, and a measured barrier can include trapping or be along a harder direction. The search can miss a lower form or path. A second one, with other random starts and twice the effort, moved 3 of 97 barriers by over 0.1 eV. VASP, on the same structures, came within 0.02 eV of 18 r²SCAN barriers of closed-shell defects in hosts with a gap, on average, and 0.11 at worst.", "migration_barrier_eV": {"r2SCAN": 1.98, "HSE06": 2.02}, "r2SCAN_barrier_is_for_travel": "in all three dimensions, to within about 0.05 eV", "directions": {"about": "These are r²SCAN's as relaxed, and those by extent count from form A. Directions and planes are in the conventional cell, and stand for their equivalents, which together may span more dimensions than one path does. All but the lowest had a lighter search, and so are upper bounds.", "r2SCAN_barriers_by_extent_of_travel_eV": {"within the (0 0 1) plane": 1.98, "in all three dimensions": 2.02}}, "path": {"about": "Structures and energies here are r²SCAN's as relaxed, before the final single points, and energies count from form A. A letter stands for all of a form's copies by symmetry, and a hop may be taken either way. Up to five of the lowest forms are listed, with those on the path. Other atoms than those named may lie well off their sites.", "forms": {"A": {"r2SCAN_energy_eV": 0.0, "is": "Ag 0.5 Å from a site of Li, with a displaced Li atom 3.2 Å from it. Nearest to the guest are 3 O at 2.19 to 2.20 Å and 1 O at 2.72 Å."}, "B": {"r2SCAN_energy_eV": 1.22, "is": "Ag between the sites. Nearest to the guest are 1 Li at 2.08 Å and 6 O at 2.22 to 2.42 Å."}, "C": {"r2SCAN_energy_eV": 1.29, "is": "Ag 0.3 Å from a site of Li, with a displaced Li atom 2.1 Å from it. Nearest to the guest are 1 Li at 2.15 Å and 6 O at 2.18 to 2.47 Å."}, "D": {"r2SCAN_energy_eV": 2.77, "is": "Ag between the sites, with a displaced Ta atom 2.9 Å from it. Nearest to the guest are 3 O at 2.09 Å."}}, "hops": [{"hop": 1, "between": ["A", "A"], "largest_moves": "Li by 5.2 Å", "r2SCAN_energies_along_it_eV": [0.0, 0.26, 0.7, 1.04, 1.2, 1.22, 1.16, 1.01, 0.63, 0.26, 0.0]}, {"hop": 2, "between": ["A", "C"], "largest_moves": "Ag by 3.1 Å, Li by 3.0 Å and Li by 1.9 Å", "r2SCAN_energies_along_it_eV": [0.0, 0.23, 0.67, 1.0, 1.21, 1.35, 1.68, 1.98, 1.77, 1.42, 1.29], "is_the_highest": true}, {"hop": 3, "between": ["C", "C"], "largest_moves": "Li by 1.1 Å and Ag by 0.5 Å", "r2SCAN_energies_along_it_eV": [1.29, 1.32, 1.35, 1.32, 1.29]}], "a_sequence_of_hops_that_repeats": [1, 2, 3, 2], "at_the_highest_saddle": "Nearest to the guest are 2 O at 2.00 to 2.03 Å and 1 O at 2.39 Å."}, "r2SCAN_as_relaxed_by_sites_in_the_supercell_eV": {"80": 1.99, "250": 1.98, "80, for the larger cell's form and saddle": 1.99}, "structures": {"about": "The cells are the host's r²SCAN ones. The atoms are those within 4.5 Å of the guest, in Å from it, as r²SCAN relaxed them. The saddle needn't lie beside the lowest form.", "space_group": "R3c (161)", "conventional_cell_ang": [[5.137, 0.0, 0.0], [-2.568, 4.449, 0.0], [0.0, 0.0, 13.802]], "supercell_ang": [[0.0, 0.0, -13.802], [0.0, 14.829, 4.601], [12.842, 7.414, -4.601]], "lowest_form": ["Ag 0.00 0.00 0.00", "O -2.18 -0.09 0.19", "O 1.11 1.90 0.15", "O 1.17 -1.85 0.19", "O -0.92 -1.29 -2.21", "O -0.63 1.48 -2.22", "O 1.68 -0.09 -2.21", "O -0.98 1.30 2.42", "O -0.63 -1.54 2.43", "O 1.67 0.18 2.47", "O -1.53 2.76 0.12", "O 3.17 0.02 0.11", "O -1.61 -2.76 0.12", "Ta -2.56 -1.51 -1.24", "Li 2.58 1.50 -1.21", "Ta 0.00 2.98 -1.22", "Ta -2.61 1.52 1.14", "Ta 2.60 -1.50 -1.23", "Ta -0.01 -3.05 1.13", "Ta 2.65 1.49 1.31", "Ta -0.02 -0.02 3.42", "Li -2.59 -1.46 1.78", "Li 0.04 2.98 1.78", "Li 2.56 -1.55 1.79", "Ta 0.02 0.00 -3.50", "Li -2.56 1.48 -2.83", "Li 0.01 -2.98 -2.84", "O 1.70 3.08 -2.18", "O -3.55 -0.18 -2.18", "O 1.94 -2.99 -2.19", "O -3.49 0.23 2.49", "O 1.94 2.92 2.51", "O 1.56 -3.17 2.48", "Li 2.58 1.47 -3.28", "O 0.64 4.45 0.10"], "highest_saddle": ["Ag 0.00 0.00 0.00", "O -0.45 -1.33 -1.43", "O 0.40 1.22 1.58", "O 1.94 0.83 -1.13", "O -1.98 -0.82 1.37", "Li 1.39 -0.84 1.98", "Li -1.47 0.87 -1.93", "O -0.33 2.47 -0.99", "O 0.23 -2.40 1.30", "Ta -1.39 -2.37 -0.04", "Ta 1.38 2.38 -0.05", "Ta -1.38 0.76 2.36", "Ta 1.32 -0.74 -2.43", "O 2.20 -1.98 -1.08", "O -2.30 2.06 1.31", "O 0.26 0.58 -3.32", "O -3.21 0.69 -1.01", "O 3.21 -0.76 1.31", "O -0.31 -0.54 3.56", "O -3.01 -2.04 -0.97", "O 2.91 2.11 1.25", "Li -1.30 -2.21 2.95", "Li -1.27 3.69 0.63", "Li 1.22 2.22 3.06", "Li -3.86 -0.73 0.66", "O 0.66 3.77 1.23", "O -2.25 -0.49 -3.33", "O -0.68 -3.89 -0.93", "O 0.72 -2.24 -3.46", "O 2.27 0.54 3.55", "Li 1.25 -3.71 -1.66", "Li 3.87 0.79 -1.68", "O -0.71 2.17 3.71", "Ta 3.80 -2.19 -0.07", "O -1.92 2.20 -3.31", "O -2.24 -3.57 1.30", "O 2.31 3.66 -1.03", "Ta -3.86 2.23 -0.06"]}, "warnings_in_any_run_including_those_set_aside": {"cutoff_below_recommended": "The cutoff of 420 eV is below the recommended 500 eV.", "changed_orbitals": "An atom's p, d or f electrons moved to other orbitals or atoms between two SCF runs.", "barrier_in_doubt": "The path is highest at an end point, so it has no barrier, to the accuracy of force_tolerance.", "neb_end_point": "The last end point is at least 0.033 eV higher than another geometry on the same side of the energy maximum, so the barrier from this end point is underestimated.", "neb_electronic_states": "The barrier may be based on energies from two different electronic states."}, "run_times": ["a first look at one charge, with several r²SCAN relaxations side by side, in our DFT code (81 atoms): 294 s on 16 vCPUs (AMD EPYC).", "a stretch of the search, which is many r²SCAN relaxations and elastic bands, in our DFT code, 3 runs (81 to 251 atoms): 801 to 6,389 s each on 16 vCPUs (AMD EPYC).", "r²SCAN single point, in our DFT code, 2 runs (81 atoms): 16 to 18 s each on 16 vCPUs (AMD EPYC).", "r²SCAN single point, at the higher cutoff and on the finer mesh, in our DFT code, 2 runs (251 atoms): 63 to 66 s each on 16 vCPUs (AMD EPYC).", "relaxations in r²SCAN and then in HSE06, in our DFT code (81 atoms): 65 s on 16 vCPUs (AMD EPYC).", "elastic bands in r²SCAN and then in HSE06, with their ends' relaxations, in our DFT code (81 atoms): 433 s on 16 vCPUs (AMD EPYC).", "HSE06 single point, in our DFT code (81 atoms): 38 s on 16 vCPUs (AMD EPYC).", "r²SCAN single points that test a closed shell against spin-polarised states, in our DFT code, 3 runs (81 to 251 atoms): 42 to 169 s each on 16 vCPUs (AMD EPYC)."]}